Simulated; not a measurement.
{"title": "On β-ZrF₄(100), one Zr atom takes 1 I in exchange for the surface's halide", "sort": "ligand exchange", "process": "A model of a step in thermal atomic layer etching. Materials and reagents are varied systematically, so this pair needn't be a known or workable etch.", "surface": "β-ZrF₄(100). The reacting atom is one of the top Zr atoms, chosen for its low coordination. It starts with 6 F as neighbours, of which 1 F is terminal.", "notation": "Each energy is that of its equation's right side less the left, so it's negative where energy is released. What isn't in square brackets is a gas.", "series": [{"series": "On fluorides and fluorinated surfaces, a metal atom takes 1 I in exchange for the surface's halide", "what_changes": "the surface", "here": "β-ZrF₄(100)"}, {"series": "On surfaces of ZrF₄, a metal atom takes 1 I in exchange for the surface's halide", "what_changes": "the face or the site", "here": "β-ZrF₄(100)"}, {"series": "On β-ZrF₄(100), one Zr atom takes 1 of an anionic ligand in exchange for the surface's halide", "what_changes": "the ligand", "here": "I"}, {"series": "On β-ZrF₄(100), one Zr atom takes one I after another", "what_changes": "their number", "here": 1}], "method": {"slab": "The slab was cut from the crystal, at r²SCAN+rVV10's lattice, as a stoichiometric and nonpolar one whose ending the learned potential PET-MAD chose. Both its sides were relaxed in r²SCAN+rVV10 before its lowest atoms were held. For this record DFT relaxed all but the 54 held atoms of the slab's 160 (Zr₃₂F₁₂₈), in a periodic cell of 12.59 by 12.59 Å at 75° (1.54 nm²) that is 32.5 Å high.", "dft": "Plane-wave PAW DFT in our DFT code, with a cutoff of 570 eV (around which the plane waves fade out), the Γ point alone, Gaussian smearing of 0.02 eV and a dipole correction. Each gas is one molecule in a box, at the same cutoff. Structures were converged on r²SCAN+rVV10's own forces, to 0.03 eV/Å unless a doubt says otherwise, by our optimiser, in which a learned potential only chooses the next point. Each energy is then a single point with a search for lower electronic states, magnetic ones included. The values in HSE06-D3(BJ), rev-vdW-DF2, RPBE and ωB97M-V are such single points on r²SCAN+rVV10's structures, and not those methods' own minima or saddles. RPBE has no dispersion term, so can put a state that dispersion binds, as it does a large adsorbed molecule, far too high.", "search": "Each changed surface was searched with the potential PET-MAD-S 1.6, learned from r²SCAN without spin, with D3(BJ) added, in 144 to 480 relaxations from random starts, short hot dynamics, ligands placed anew and hops of anions. Only forms in which every ligand is whole and bonded to the reacting atom, and no other metal atom has moved by over 1.6 Å, were counted. Those counts include a deeper search, from new starts and with more moves of anions, for the surface without its Zr atom and 4 F. The vacancy was also searched without the limit on moves, which gained 0.1 eV at most. Molecules' shapes and spins were searched with the learned potential OrbMol-v2. DFT relaxed the lowest one or few of each, and its own lowest is given. A lower form may exist.", "crystal": "The bulk crystal is ZrF₄ in the space group C2/c, relaxed in r²SCAN+rVV10, with a 3×3×4 mesh of k-points."}, "known_errors": ["This sort missed our check against the temperatures at which chlorosilanes and TiCl₄ begin to etch fluoride powders, which tests only an order. Over 17 cases, the energy of an atom's whole removal from one flat face in r²SCAN+rVV10 put 28 of 38 like pairs (74%) in the measured order, where the mark was 75% and chance gives 50%. Those cases rest on seven slabs, and no other ligand or sort of surface was tested.", "A search with twice the effort and another seed led DFT to a form of one of the changed surfaces over 0.1 eV lower in 11 of 46 repeated cases (by up to 1.33 eV). Those repeats were made without any deeper search. On halides, slabs with 1.5 to 2.1 times the atoms changed 12 cases' energies by 0.076 eV on average (2.1% of their mean size), and by at most 0.22. VASP, on the same structures and where it found the same total moments, changed 26 cases' energies by 0.035 eV on average (1.3% of their mean size), and by at most 0.18. A finer k-mesh changed 24 cases' energies by 0.007 eV on average (0.2% of their mean size), and by at most 0.08.", "With two or more ligands on the atom, one search alone can miss a far lower form. ", "Molecules and crystals passed our check of the changes between like cases, against measured or tabulated enthalpies, which include the vibrations that these energies lack. r²SCAN+rVV10's mean errors, with their shares of the enthalpies' mean size, were 0.17 eV (5%) for 19 sublimations of halides, 0.10 eV (9%) for 13 gaseous dimers and adducts, 0.31 eV (33%) for 9 gas reactions that each exchange two to four F for Cl (half of it from InF₃ alone) and 0.33 eV (35%) for 4 reactions that form gaseous acetylacetonates. In the first two groups its values mostly lie above the enthalpies. On r²SCAN+rVV10's structures the four shares were 4, 8, 50 and 52% in HSE06-D3(BJ); 11, 10, 39 and 46% in rev-vdW-DF2; 43, 42, 41 and 53% in RPBE; 4, 5, 35 and 24% in ωB97M-V.", "Energies are electronic ones, extrapolated to no smearing, with no zero-point, thermal or entropy terms and no spin–orbit coupling. They hold for this slab and coverage, and the slab's size wasn't varied for this case.", "These are differences between minima. No barrier was calculated, nor any decomposition of the ligands, and each gas is the one written molecule, though some would condense or form larger ones."], "values": [{"quantity": "energy to take up the last ligand from its acid", "definition": "[the starting surface] + HI → [the surface with 1 I on its Zr atom and 1 F fewer] + HF", "eV": {"r²SCAN+rVV10": 0.37, "HSE06-D3(BJ)": 0.22, "rev-vdW-DF2": 0.41, "RPBE": 0.59, "ωB97M-V": 0.43}, "agreement": "The 4 methods with dispersion agree on the sign, and span 0.21 eV, or 57% of r²SCAN+rVV10's value. RPBE, without dispersion, has the same sign as r²SCAN+rVV10."}, {"quantity": "energy for the atom to leave with its ligands", "definition": "[the surface with 1 I on its Zr atom and 1 F fewer] → [the surface without its Zr atom and 4 F] + ZrF₃I", "eV": {"r²SCAN+rVV10": 3.38, "HSE06-D3(BJ)": 3.11, "rev-vdW-DF2": 2.52, "RPBE": 0.42, "ωB97M-V": 3.42}, "agreement": "The 4 methods with dispersion agree on the sign, and span 0.90 eV, or 27% of r²SCAN+rVV10's value. RPBE, without dispersion, has the same sign as r²SCAN+rVV10."}, {"quantity": "energy for the atom to leave as its plain halide", "definition": "[the starting surface] → [the surface without its Zr atom and 4 F] + ZrF₄", "eV": {"r²SCAN+rVV10": 3.45, "HSE06-D3(BJ)": 3.1, "rev-vdW-DF2": 2.56, "RPBE": 0.65, "ωB97M-V": 3.49}, "agreement": "The 4 methods with dispersion agree on the sign, and span 0.93 eV, or 27% of r²SCAN+rVV10's value. RPBE, without dispersion, has the same sign as r²SCAN+rVV10."}, {"quantity": "energy of the whole removal from this site", "definition": "[the starting surface] + HI → [the surface without its Zr atom and 4 F] + ZrF₃I + HF", "eV": {"r²SCAN+rVV10": 3.75, "HSE06-D3(BJ)": 3.33, "rev-vdW-DF2": 2.93, "RPBE": 1.01, "ωB97M-V": 3.84}, "agreement": "The 4 methods with dispersion agree on the sign, and span 0.91 eV, or 24% of r²SCAN+rVV10's value. RPBE, without dispersion, has the same sign as r²SCAN+rVV10."}, {"quantity": "energy of the whole removal from the bulk crystal", "definition": "[one Zr atom's share of the bulk crystal] + HI → ZrF₃I + HF", "eV": {"r²SCAN+rVV10": 2.89, "HSE06-D3(BJ)": 2.52, "rev-vdW-DF2": 2.26, "RPBE": 0.73, "ωB97M-V": 2.97}, "agreement": "The 4 methods with dispersion agree on the sign, and span 0.71 eV, or 25% of r²SCAN+rVV10's value. RPBE, without dispersion, has the same sign as r²SCAN+rVV10."}, {"quantity": "energy to take up the last ligand from another reagent", "definition": "[the starting surface] + SiI₄ → [the surface with 1 I on its Zr atom and 1 F fewer] + SiFI₃", "eV": {"r²SCAN+rVV10": -0.2, "HSE06-D3(BJ)": -0.15, "rev-vdW-DF2": -0.09, "RPBE": 0.1, "ωB97M-V": -0.15}, "agreement": "The 4 methods with dispersion agree on the sign, and span 0.11 eV, or 55% of r²SCAN+rVV10's value. RPBE, without dispersion, has the opposite sign to r²SCAN+rVV10."}, {"quantity": "energy of the whole removal from this site by that reagent", "definition": "[the starting surface] + SiI₄ → [the surface without its Zr atom and 4 F] + ZrF₃I + SiFI₃", "eV": {"r²SCAN+rVV10": 3.18, "HSE06-D3(BJ)": 2.96, "rev-vdW-DF2": 2.43, "RPBE": 0.52, "ωB97M-V": 3.27}, "agreement": "The 4 methods with dispersion agree on the sign, and span 0.84 eV, or 26% of r²SCAN+rVV10's value. RPBE, without dispersion, has the same sign as r²SCAN+rVV10."}], "states": {"about": "All of these are r²SCAN+rVV10's, unless a key names another method. An atom's number is its place in the cell, and a bonded neighbour is any atom within about 1.3 times the sum of the covalent radii. A slab's gap and edges are those of the whole thin slab at its k-points, surface states and underside included, so they aren't the material's own. Where a molecule has no bound empty level, its LUMO is a state of its box. The dipole is the whole cell's, and is positive where its positive end is on top. Numbers differ from state to state. Positions are those of the reacting atom, its ligands and their bonded neighbours, or of the atoms around a vacancy, with the vacuum along +z.", "each": [{"state": "the starting surface", "formula": "Zr₃₂F₁₂₈", "bonded_neighbours_Å": {"Zr25": "F143 1.87, F133 2.02, F110 2.03, F119 2.04, F124 2.05, F116 2.12"}, "bonds_that_tie_it_to_the_surface_Å": {"Zr25": [2.02, 2.03, 2.04, 2.05, 2.12]}, "bader_charges_e": {"Zr25": 2.88}, "gap_eV": {"r²SCAN+rVV10": 5.56, "HSE06-D3(BJ)": 7.06}, "band_edges_from_the_vacuum_eV": {"r²SCAN+rVV10": {"highest_filled": -10.82, "lowest_empty": -5.26}, "HSE06-D3(BJ)": {"highest_filled": -11.98, "lowest_empty": -4.92}}, "dipole_e_Å": 0.01, "positions_Å": "Zr25 15.18 11.83 17.91; F110 17.09 11.22 18.23; F116 15.98 12.85 16.23; F119 13.26 11.81 17.20; F124 15.23 10.32 16.52; F133 14.82 13.74 18.44; F143 14.66 11.03 19.52"}, {"state": "the surface with 1 I on its Zr atom and 1 F fewer", "formula": "Zr₃₂IF₁₂₇", "other_starts_relaxed_by_dft_lie_higher_by_eV": [0.0, 0.0, 0.31], "bonded_neighbours_Å": {"Zr25": "F133 2.02, F110 2.04, F119 2.04, F124 2.05, F116 2.12, I160 2.70"}, "bonds_that_tie_it_to_the_surface_Å": {"Zr25": [2.02, 2.04, 2.04, 2.05, 2.12]}, "ligands'_bonds_to_metal_atoms_Å": ["I: I160–Zr25 2.70"], "rise_from_its_starting_place_Å": 0.01, "bader_charges_e": {"Zr25": 2.7, "I160": -0.44}, "gap_eV": {"r²SCAN+rVV10": 2.66, "HSE06-D3(BJ)": 3.46}, "band_edges_from_the_vacuum_eV": {"r²SCAN+rVV10": {"highest_filled": -7.79, "lowest_empty": -5.13}, "HSE06-D3(BJ)": {"highest_filled": -8.24, "lowest_empty": -4.78}}, "dipole_e_Å": 0.12, "positions_Å": "Zr25 15.17 11.82 17.92; F110 17.10 11.23 18.18; F116 15.97 12.85 16.24; F119 13.26 11.81 17.21; F124 15.22 10.32 16.51; F133 14.83 13.74 18.43; I160 14.49 10.62 20.24"}, {"state": "HI", "formula": "HI", "bonded_neighbours_Å": {"H1": "I2 1.61"}, "bader_charges_e": {"H1": -0.06, "I2": 0.06}}, {"state": "HF", "formula": "HF", "bonded_neighbours_Å": {"H1": "F2 0.92"}, "bader_charges_e": {"H1": 0.72, "F2": -0.72}}, {"state": "the surface without its Zr atom and 4 F", "formula": "Zr₃₁F₁₂₄", "other_starts_relaxed_by_dft_lie_higher_by_eV": [0.0, 0.06, 0.11, 0.2], "bonded_neighbours_Å": {"F121": "Zr27 1.91", "F129": "Zr24 1.89", "F109": "Zr21 1.89", "Zr24": "F139 1.89, F129 1.89, F114 2.02, F115 2.12, F140 2.15, F120 2.17", "Zr21": "F109 1.89, F137 1.89, F138 2.05, F110 2.08, F112 2.13, F124 2.15", "Zr23": "F144 1.86, F111 2.04, F113 2.07, F116 2.07, F132 2.08, F123 2.09", "Zr26": "F89 2.03, F69 2.04, F120 2.05, F91 2.05, F67 2.09, F131 2.10, F128 2.11", "F116": "Zr23 2.07, Zr7 2.21"}, "gap_eV": {"r²SCAN+rVV10": 5.34, "HSE06-D3(BJ)": 6.87}, "dipole_e_Å": -0.05, "positions_Å": "Zr21 18.72 9.60 18.00; Zr23 11.12 11.19 16.97; Zr24 13.94 15.61 17.89; Zr26 16.74 14.57 15.05; F109 17.22 10.01 19.06; F116 12.07 10.85 15.17; F121 15.20 10.43 16.27; F129 13.27 13.93 18.42"}, {"state": "ZrF₃I", "formula": "ZrIF₃", "bonded_neighbours_Å": {"Zr1": "F4 1.89, F3 1.89, F2 1.89, I5 2.72"}, "bader_charges_e": {"Zr1": 2.59, "F2": -0.68, "F3": -0.68, "F4": -0.68, "I5": -0.56}, "homo_lumo_gap_eV": {"r²SCAN+rVV10": 4.82, "HSE06-D3(BJ)": 5.56}, "positions_Å": "Zr1 8.31 8.23 7.94; F2 8.45 9.50 6.54; F3 8.22 6.51 7.18; F4 9.87 8.34 9.01; I5 6.10 8.72 9.45"}, {"state": "ZrF₄", "formula": "ZrF₄", "bonded_neighbours_Å": {"Zr1": "F5 1.90, F3 1.90, F2 1.90, F4 1.90"}, "bader_charges_e": {"Zr1": 2.75, "F5": -0.69}}, {"state": "SiI₄", "formula": "SiI₄", "bonded_neighbours_Å": {"Si1": "I5 2.44, I3 2.44, I2 2.44, I4 2.44"}, "bader_charges_e": {"Si1": 2.04, "I5": -0.51}}, {"state": "SiFI₃", "formula": "SiI₃F", "bonded_neighbours_Å": {"Si1": "F2 1.58, I5 2.42, I3 2.42, I4 2.42"}, "bader_charges_e": {"Si1": 2.5, "F2": -0.87, "I5": -0.54}}]}, "run_times": ["r²SCAN+rVV10 relaxation in our DFT code, with the learned potential PET-MAD choosing the steps, 15 runs (155 to 160 atoms): 52 to 246 s each on 16 vCPUs (AMD EPYC, Intel Xeon).", "r²SCAN+rVV10 single point in our DFT code, with a search for lower electronic states, 15 runs (155 to 160 atoms): 105 to 259 s each on 16 vCPUs (AMD EPYC, Intel Xeon).", "search for low forms with the learned potential PET-MAD and D3(BJ), 3 runs (155 to 160 atoms): 1,216 to 3,396 s each on 16 vCPUs (AMD EPYC, Intel Xeon).", "search for low forms with the learned potential PET-MAD and D3(BJ), 3 runs (155 to 160 atoms): 2,904 to 3,748 s each on 32 vCPUs (AMD EPYC).", "rev-vdW-DF2 single point in our DFT code, with a search for lower electronic states, 4 runs (155 to 160 atoms): 51 to 174 s each on 16 vCPUs (AMD EPYC, AMD EPYC 9755).", "RPBE single point in our DFT code, with a search for lower electronic states, 4 runs (155 to 160 atoms): 42 to 177 s each on 16 vCPUs (AMD EPYC, Intel Xeon).", "HSE06-D3(BJ) single point in our DFT code, with a search for lower electronic states, 2 runs (155 to 160 atoms): 21 to 23 s each on one H200.", "ωB97M-V single point in our DFT code, with a search for lower electronic states (160 atoms): 59 s on one H200.", "HSE06-D3(BJ) single point in our DFT code, with a search for lower electronic states (160 atoms): 804 s on 16 vCPUs (Intel Xeon).", "ωB97M-V single point in our DFT code, with a search for lower electronic states (160 atoms): 2,121 s on 16 vCPUs (AMD EPYC).", "search for a molecule's low forms with the learned potential OrbMol-v2, 6 runs (2 to 5 atoms): 9 to 17 s each on 8 vCPUs (AMD EPYC, Intel Xeon).", "r²SCAN+rVV10 relaxation of a molecule in our DFT code, with the learned potential OrbMol-v2 choosing the steps, 6 runs (2 to 5 atoms): 12 to 20 s each on 16 vCPUs (AMD EPYC).", "r²SCAN+rVV10 single point of a molecule in our DFT code, with a search for lower electronic states, 6 runs (2 to 5 atoms): 32 to 153 s each on 8 vCPUs (AMD EPYC, Intel Xeon).", "rev-vdW-DF2 single point of a molecule in our DFT code, with a search for lower electronic states, 6 runs (2 to 5 atoms): 18 to 56 s each on 8 vCPUs (AMD EPYC, AMD EPYC 9755).", "RPBE single point of a molecule in our DFT code, with a search for lower electronic states, 6 runs (2 to 5 atoms): 9 to 31 s each on 8 vCPUs (AMD EPYC, AMD EPYC 9755).", "HSE06-D3(BJ) single point of a molecule in our DFT code, with a search for lower electronic states, 2 runs (2 atoms): 19 to 23 s each on 8 vCPUs (AMD EPYC).", "ωB97M-V single point of a molecule in our DFT code, with a search for lower electronic states, 2 runs (2 atoms): 66 to 90 s each on 8 vCPUs (AMD EPYC).", "HSE06-D3(BJ) single point in our DFT code, with a search for lower electronic states (155 atoms): 22 s on one H100.", "ωB97M-V single point in our DFT code, with a search for lower electronic states, 2 runs (155 atoms): 62 to 63 s each on one H100.", "HSE06-D3(BJ) single point of a molecule in our DFT code, with a search for lower electronic states (5 atoms): 34 s on 16 vCPUs (Intel Xeon).", "ωB97M-V single point of a molecule in our DFT code, with a search for lower electronic states (5 atoms): 75 s on 16 vCPUs (AMD EPYC).", "HSE06-D3(BJ) single point of a molecule in our DFT code, with a search for lower electronic states, 3 runs (5 atoms): 11 to 17 s each on one H200.", "ωB97M-V single point of a molecule in our DFT code, with a search for lower electronic states, 3 runs (5 atoms): 14 to 20 s each on one H200.", "r²SCAN+rVV10 single point of the bulk crystal in our DFT code, with a search for lower electronic states (30 atoms): 18 s on 16 vCPUs (AMD EPYC).", "rev-vdW-DF2 single point of the bulk crystal in our DFT code, with a search for lower electronic states (30 atoms): 11 s on 16 vCPUs (AMD EPYC).", "RPBE single point of the bulk crystal in our DFT code, with a search for lower electronic states (30 atoms): 10 s on 16 vCPUs (AMD EPYC).", "HSE06-D3(BJ) single point of the bulk crystal in our DFT code, with a search for lower electronic states (30 atoms): 23 s on one H200.", "ωB97M-V single point of the bulk crystal in our DFT code, with a search for lower electronic states (30 atoms): 36 s on one H200."]}